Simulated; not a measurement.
{"property": "XPS core-level shifts at a defect", "host": "rock-salt MgO", "formula": "MgO", "space_group": "Fm-3m", "defect": "B on a site of Mg next to N on a site of O", "symbol": "B_Mg–N_O(0)", "charge": 0, "series": ["Core-level shifts of B in rock-salt MgO", "Core-level shifts of N in rock-salt MgO", "Core-level shifts of the host's atoms around a guest on a site of Mg next to N on a site of O in rock-salt MgO"], "method": "Every value is calculated by DFT, and not measured, in the plane-wave PAW program VASP 6.6.1. The cell has 160 sites, on a lattice from r²SCAN in our DFT code, with one mean-value k-point, a cutoff of 410 eV and the PAW files B_GW, Mg_GW, N and O. The start is the lowest state of this charge in an earlier search of many sites, shapes and spins, in r²SCAN and HSE06. Its relaxation is in the meta-GGA r²SCAN, as a closed shell. That state's bonds, charges and core levels are used to choose at most three atoms, within 5.5 Å of the defect. On that structure, r²SCAN, the screened hybrid HSE06 and the GGA PBEsol give each one's binding energy as the difference of two total energies (ΔSCF), without and with a whole core hole. Its electron leaves the cell, the valence electrons relax, and the atoms and the other core electrons are held. The hole has no spin, and there is no spin–orbit coupling. Such an energy holds a constant of the PAW file, so only its shift is given, from a reference in the same supercell. Our own code aligns each cell with the perfect one by its far atoms' core levels, and takes out the potential of a charged defect's images, as Kumagai and Oba's point charges (Phys. Rev. B 89, 195205) in the crystal's calculated static permittivity. Bader charges are from critic2, with the smooth valence density summed in the whole density's basins, so they can differ from all-electron ones. The warm-ups start from neutral atoms' density, which in a charged cell draws a harmless warning from VASP's mixer (BRMIX).", "definitions": "A positive shift is to a higher binding energy. It's that between two peaks of one sample, with one Fermi level, in the limit of few defects. A defect that moves the Fermi level also moves all the peaks together, which isn't counted. A charged defect's own potential is counted, with no screening by free carriers or by a nearby defect of the other sign. The initial-state part is from the Kohn–Sham core level in the ground state, and the screening part is the rest, which is negative where the electrons screen the hole better than at the reference. The final state is the one that an SCF with a closed shell reached, and there are no satellites, widths or intensities. Few atoms lie beside a dilute defect, so a shift doesn't show that its peak could be seen. A small v is a vacancy.", "lab_check": "This method missed its lab check, whose mark was a mean miss of 25%. On 36 shifts of a host's atom with one or two known bonds changed, r²SCAN's mean miss was 0.63 eV, or 56% of the measured shifts' mean size (59% in HSE06 and 52% in PBEsol). Of the 34 that were measured at 0.3 eV or more, it gave 33 the right sign and 1 almost no shift, but it gave the smaller shift of Si–H in silicon the wrong sign. All are lines of O, C, Si, Ge or As, so no metal's line was checked, and none was measured at a lone defect in a bulk crystal. They are of the same bond at a surface, at an interface or in a film, where its strain, screening and charge differ. Our shift was too large in 13 of the 14 where our defect was charged (mostly O–H), and too small in 15 of the 22 where it was neutral. On 6 shifts between two forms of a guest, mostly in heavily doped or implanted samples, r²SCAN's mean miss was 2.55 eV (89%), with every sign right. Most of that miss is from two shifts in SiO₂ between forms of opposite charge, which it made about 2.5 times too large.", "known_error": "In our tests in r²SCAN, a cell about twice as large moved 35 shifts at 16 charged defects by a mean 0.02 eV (1.5% of their mean size) and at most 0.08, and 12 shifts at 6 neutral ones by a mean 0.04 eV (6%) and at most 0.15, at a deep defect in silicon. A cutoff of 600 eV with harder PAW files for the light elements moved 20 shifts by a mean 0.01 eV (0.7%). Like atoms' core levels in the perfect cells differ by up to 0.04 eV, and mostly by under 0.01, so a shift of under 0.1 eV means little. Searching 61 defects again, with three times the random moves, found a lower state at 7 of their 183 stable charges (4%).", "notes": ["In our test on one pair of gas molecules, the frozen core of this PAW file for B made the B 1s shift 7% larger than all-electron ΔSCF's in PySCF.", "In our test on one pair of gas molecules, the frozen core of this PAW file for Mg made the Mg 2p shift 13% larger than all-electron ΔSCF's in PySCF."], "lines": [{"line": "B 1s", "atom": "B1", "which": "the defect's own B", "neighbours_in_r²SCAN": "1 N at 1.41 Å, 2 O at 1.47 Å and 3 Mg at 2.35 to 2.45 Å", "Bader_charge_in_r²SCAN_e": 2.24, "against": "the line of B_Mg(+1) in the same crystal", "shift_eV": {"r²SCAN": -1.98, "HSE06": -1.97, "PBEsol": -1.82}, "agreement_between_methods": "The three methods agree on the sign. They span 0.16 eV, or 8% of their mean size.", "parts_in_r²SCAN_eV": {"initial_state": -1.63, "screening": -0.35}, "alignment_and_images_included_in_r²SCAN_eV": -0.37, "reference_sites_in_r²SCAN": [{"neighbours": "3 O at 1.41 Å and 3 Mg at 2.44 Å", "Bader_charge_e": 2.34}]}, {"line": "N 1s", "atom": "N2", "which": "the defect's own N", "neighbours_in_r²SCAN": "1 B at 1.41 Å and 5 Mg at 2.12 to 2.28 Å", "Bader_charge_in_r²SCAN_e": -2.29, "against": "the line of N_O(-1) in the same crystal", "shift_eV": {"r²SCAN": 2.48, "HSE06": 2.42, "PBEsol": 2.31}, "agreement_between_methods": "The three methods agree on the sign. They span 0.17 eV, or 7% of their mean size.", "parts_in_r²SCAN_eV": {"initial_state": 2.24, "screening": 0.24}, "alignment_and_images_included_in_r²SCAN_eV": 0.35, "reference_sites_in_r²SCAN": [{"neighbours": "6 Mg at 2.05 Å", "Bader_charge_e": -2.31}]}, {"line": "Mg 2p", "atom": "Mg5", "which": "the Mg whose bonds the defect changes most, or one of several such, which is on or near a site of its own, 2.1 Å from the nearest part of the defect", "neighbours_in_r²SCAN": "5 O at 2.02 to 2.17 Å, 1 N at 2.12 Å and 1 B at 2.35 Å", "Bader_charge_in_r²SCAN_e": 1.65, "against": "the line of Mg in the perfect crystal", "shift_eV": {"r²SCAN": -0.07, "HSE06": -0.08, "PBEsol": -0.06}, "agreement_between_methods": "The three methods agree that it's within 0.1 eV of zero. They span 0.02 eV.", "parts_in_r²SCAN_eV": {"initial_state": 0.03, "screening": -0.1}, "alignment_and_images_included_in_r²SCAN_eV": -0.02, "reference_sites_in_r²SCAN": [{"neighbours": "6 O at 2.10 Å", "Bader_charge_e": 1.67}]}], "structure_in_r²SCAN": {"shape": "One B lies 0.96 Å from a 6-fold site of Mg, with 1 N at 1.41 Å, 2 O at 1.47 Å and 3 Mg at 2.35 to 2.45 Å. One N lies on a 6-fold site of O, with 1 B at 1.41 Å, 5 Mg at 2.12 to 2.28 Å and 2 O at 2.51 Å. Those two atoms are 1.41 Å apart.", "largest_force_eV_per_Å": 0.03, "triplet_above_the_closed_shell_at_this_structure_and_k_point_eV": 5.68, "nearest_and_most_shifted_atoms": {"columns": "atom, x, y and z (Å from the defect's middle), Bader charge (e), and initial-state shift (eV; B 1s, Mg 2p, N 1s and O 1s) from its own site in the perfect crystal, or for one of the defect's own atoms from its reference", "rows": ["B1 -0.634 -0.219 0.219 +2.24 -1.63", "N2 0.634 0.219 -0.218 -2.29 +2.24", "O3 -1.185 -1.516 -0.202 -1.67 +1.40", "O4 -1.185 0.201 1.516 -1.67 +1.40", "Mg5 0.947 0.315 1.878 +1.65 +0.03", "Mg6 0.946 -1.881 -0.314 +1.65 +0.03", "Mg7 0.755 0.287 -2.374 +1.66 -0.25", "Mg8 0.756 2.378 -0.285 +1.66 -0.24", "Mg9 2.915 0.293 -0.290 +1.67 +0.21", "Mg10 -1.266 -1.895 1.893 +1.66 +0.33", "O11 0.851 -1.847 1.844 -1.67 -0.01", "O12 -1.280 0.297 -2.554 -1.64 -0.90", "O13 -1.280 2.555 -0.297 -1.64 -0.90", "O14 -3.511 0.301 -0.300 -1.64 -0.81", "O15 0.841 2.406 1.833 -1.67 -0.02", "O16 0.837 -1.835 -2.405 -1.67 -0.02", "Mg17 -1.257 0.292 3.986 +1.67 +0.43", "Mg18 -1.254 -3.992 -0.295 +1.67 +0.44", "Mg19 -1.269 4.534 -0.307 +1.66 -0.43"]}, "references": {"B_Mg(+1)": "One B lies 0.91 Å from a 6-fold site of Mg, with 3 O at 1.41 Å and 3 Mg at 2.44 Å.", "N_O(-1)": "One N lies on a 6-fold site of O, with 6 Mg at 2.05 Å."}, "primitive_cell_Å": ["2.1019 -2.1019 0.0000", "-2.1019 0.0000 -2.1019", "2.1019 2.1019 0.0000"], "supercell_matrix": [[1, 4, 5], [-1, -2, 3], [3, -2, -1]], "nearest_image_Å": 12.6}, "run_times": ["r²SCAN relaxation in VASP, with core levels and a triplet's single point, 3 runs (160 atoms): 410 to 635 s each on 16 vCPUs (AMD EPYC).", "r²SCAN relaxation of the perfect cell in VASP, with core levels and Bader charges (160 atoms): 262 s on 16 vCPUs (AMD EPYC).", "r²SCAN single point in VASP, and its Bader charges in critic2, 4 runs (160 atoms): 145 to 300 s each on 16 vCPUs (AMD EPYC, Intel Xeon).", "r²SCAN single points without a core hole and with each, in VASP, from a semilocal warm-up, 5 runs (160 atoms): 244 to 802 s each on 16 vCPUs (AMD EPYC, Intel Xeon).", "HSE06 single point without a core hole, in VASP, from a semilocal warm-up, 4 runs (160 atoms): 444 to 763 s each on 16 vCPUs (AMD EPYC).", "HSE06 single point with a core hole, in VASP, from a semilocal warm-up, 7 runs (160 atoms): 411 to 730 s each on 16 vCPUs (AMD EPYC, Intel Xeon).", "PBEsol single points without a core hole and with each, in VASP, from a semilocal warm-up, 5 runs (160 atoms): 109 to 297 s each on 16 vCPUs (AMD EPYC, Intel Xeon).", "PBEsol single point without a core hole, in VASP, from a semilocal warm-up (160 atoms): 59 s on 16 vCPUs (AMD EPYC)."]}